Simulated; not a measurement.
{"material": "amorphous SiO₂/largely crystalline HfO₂ with an oxide layer of 75% Sr and 25% Sn", "family": "dipole layers between amorphous silica and largely crystalline hafnia", "design": {"dopant": "Sr", "codopant": "Sn", "share": 25}, "added_cations_1e14_per_cm2": {"Sn": 1.81, "Sr": 5.44}, "method": "Learned potentials made this structure. NEP89 quenched the two films, and PET-MAD relaxed them, and then, with every mass set to 25 u, melted the middle of the stack at 5000 K, held it at 3200 K for 4.5 ps, cooled it to 1400 K in 9 ps and then to 100 K, and relaxed it. r²SCAN at 500 eV (PAW, Γ point, dipole correction) then relaxed it for up to 12 steps, towards 0.12 eV/Å. Atoms tagged 0 stayed where the potentials put them, and those tagged 2 moved as one body. The undoped stacks' and crystalline oxides' values were calculated beforehand in the DFT code, with the same PAW files. A threshold shift is the vacuum step of a blank, which is the same stack with a layer of HfO₂, less this stack's.", "check_against_measurements": "This method missed its check: for six elements, differences between mean shifts were 0.32 V off, where 0.25 was allowed and predicting no change gives 0.44. That supports a large change's direction, and not its size. The other quantities are unchecked. No measured shift was compared for Sn. Measured with Sr alone, in other stacks: the most negative of five caps of unknown dose (Kirsch et al., Applied Physics Letters, 2008), whose shifts were 0.25 to 0.6 V in size (Sivasubramani et al., VLSI Symposium 2007).", "limits": "There is no silicon channel, gate metal or fixed charge, and the layer was put at the interface by hand. The potentials have no explicit long-range electrostatics. PET-MAD's energies favour large dipoles more than r²SCAN's do, so it probably exaggerates differences between layers. The slab's free faces can set its gap. The melt's height is fixed by an assumed volume for each oxide, which the added thickness mostly repeats.", "note": "This is one small glass. Its step scatters from glass to glass by 0.6 to 1.2 V, depending on the layer, so only the mean of many is a prediction. A state's shares are as the DFT code divides it among the atoms, and another division would give other shares.", "zero_of_the_shifts": "The blank only adds HfO₂ to HfO₂, which should shift nothing, yet its vacuum step lies 0.26 ± 0.05 V from that of the stack with no layer, for an unknown cause. So the zero of these shifts is unsure by about that much, and those from the blank were mostly more negative than the measured ones.", "threshold_shift_of_all_cells_V": {"mean": -0.89, "standard_error": 0.088, "cells": 121, "mean_from_the_stack_with_no_layer": -0.623}, "r2SCAN": {"vacuum_step_hafnia_less_silica_eV": 0.408, "slab_gap_eV": 3.136, "highest_filled_state_shares": {"O": 0.95, "Si": 0.0, "Hf": 0.04, "Sn": 0.0, "Sr": 0.0}, "lowest_empty_state_shares": {"O": 0.58, "Si": 0.07, "Hf": 0.02, "Sn": 0.13, "Sr": 0.21}, "threshold_shift_V": -1.553, "largest_force_left_eV_per_angstrom": 0.21, "dopants": {"Sn": {"effective_coordination_number": 4.58, "oxygen_bond_angstrom": 2.007, "share_of_its_oxygens_on_Si": 0.56, "share_of_its_oxygens_on_Hf": 0.22}, "Sr": {"effective_coordination_number": 4.65, "oxygen_bond_angstrom": 2.518, "share_of_its_oxygens_on_Si": 0.54, "share_of_its_oxygens_on_Hf": 0.54}}, "Si_O_Si_bridges": 40, "oxygens_on_one_Si": 17, "O_O_bonds": 0}, "structure_from_the_learned_potentials": {"cell_angstrom": [10.5, 10.5, 29.0], "elements": "O O O O O O O O O Si O O Si Si O Si Si Si O O O O O O O Si O O O O O Si O O O O O O O O O O Si Si Si O Si O O O Si O O O Si Si O O Si Si Si O Si O Si Si O O Si O Si Si O Hf O O Hf Hf Hf O O Hf Hf O O O O Hf O O O O Hf Hf Hf Hf Hf O O O O Hf Hf O O O Hf O Hf O O O Hf Hf O O Hf O O Hf O Hf O O O Hf Hf O O O O O O Hf O O O O O O O O O O Sn O O Sr Sn O Sr Sr Sr O O O O O O O Sr Sr", "tags": "011011101101010001010010001001110010000111001101111111010001000001001111211122121221111211221111112221122222122211212222221212211111221222121111111111111111111111", "positions_angstrom": [[2.528, 2.356, 7.692], [2.594, 8.228, 10.647], [9.804, 0.423, 10.697], [9.384, 2.866, 5.419], [2.561, 0.197, 11.585], [2.936, 2.83, 12.044], [10.077, 10.433, 13.422], [5.701, 1.542, 8.077], [4.053, 1.765, 10.002], [2.418, 8.817, 9.153], [9.777, 0.232, 5.689], [1.36, 2.782, 17.946], [1.121, 2.605, 8.466], [9.666, 0.998, 12.261], [4.651, 5.591, 5.149], [5.046, 5.304, 8.303], [5.757, 1.38, 6.464], [10.254, 9.787, 9.629], [10.267, 6.33, 7.504], [5.764, 0.414, 12.132], [6.161, 8.542, 7.807], [0.676, 4.146, 8.309], [3.908, 9.27, 8.724], [8.3, 8.687, 6.137], [2.06, 7.514, 8.29], [2.782, 2.344, 6.073], [4.354, 8.846, 12.508], [6.246, 7.569, 5.364], [6.214, 5.723, 7.272], [10.035, 8.352, 10.295], [1.318, 9.978, 9.109], [1.666, 8.35, 14.559], [2.756, 3.814, 5.385], [6.211, 10.37, 5.99], [6.608, 2.209, 10.49], [10.495, 1.789, 7.624], [9.468, 9.701, 8.143], [2.093, 6.323, 5.98], [4.251, 1.66, 5.851], [0.158, 7.768, 14.833], [1.439, 2.136, 9.98], [5.98, 8.775, 10.423], [6.706, 8.83, 6.31], [8.045, 3.649, 6.005], [2.862, 9.146, 11.996], [8.125, 1.472, 12.484], [3.29, 5.213, 5.968], [7.318, 8.296, 19.037], [0.03, 2.334, 12.51], [4.916, 6.706, 9.189], [5.932, 3.789, 14.444], [5.398, 4.019, 9.185], [5.984, 2.995, 12.959], [1.853, 8.274, 12.915], [1.117, 7.121, 7.019], [6.604, 1.803, 12.071], [1.428, 1.684, 5.424], [7.371, 4.934, 5.177], [9.78, 4.975, 8.271], [2.73, 1.71, 10.913], [6.162, 5.963, 5.666], [6.855, 2.518, 6.029], [9.676, 9.382, 6.572], [8.59, 4.231, 7.445], [10.389, 1.69, 5.993], [5.173, 8.332, 9.08], [3.717, 4.89, 7.498], [0.492, 8.458, 6.327], [5.881, 9.293, 12.082], [9.331, 5.452, 9.725], [5.421, 2.393, 9.428], [7.054, 9.837, 18.529], [3.51, 9.119, 23.851], [0.706, 6.769, 16.623], [10.381, 5.0, 16.356], [1.896, 0.134, 18.288], [1.762, 2.718, 23.421], [1.762, 7.967, 23.418], [7.013, 4.156, 18.682], [7.013, 6.678, 23.787], [8.675, 2.84, 18.006], [3.511, 5.303, 22.32], [5.262, 7.966, 23.419], [10.312, 9.968, 16.477], [8.645, 5.313, 18.376], [6.817, 2.731, 15.354], [10.484, 8.105, 19.989], [0.015, 0.053, 22.32], [0.719, 5.01, 13.212], [9.698, 7.646, 17.65], [0.009, 3.868, 23.844], [5.26, 9.433, 22.031], [1.801, 1.698, 19.624], [5.289, 1.534, 19.708], [5.028, 6.623, 19.557], [7.699, 1.544, 16.667], [8.822, 6.942, 19.567], [7.058, 0.237, 20.148], [0.012, 6.679, 23.787], [3.513, 1.428, 23.793], [1.762, 4.182, 22.029], [8.822, 1.669, 19.816], [3.518, 9.321, 18.652], [8.764, 9.437, 22.027], [1.764, 1.456, 21.839], [8.765, 6.708, 21.833], [8.762, 2.716, 23.414], [0.012, 9.12, 23.845], [0.014, 4.205, 18.381], [7.009, 3.867, 23.84], [5.258, 1.454, 21.833], [7.013, 1.427, 23.784], [0.123, 9.519, 18.421], [1.735, 6.831, 19.748], [5.262, 6.705, 21.835], [0.031, 0.327, 20.12], [5.26, 2.717, 23.414], [8.761, 4.185, 22.026], [8.767, 1.457, 21.831], [0.011, 5.302, 22.319], [1.764, 6.704, 21.835], [7.012, 0.051, 22.318], [7.041, 2.865, 20.201], [3.512, 3.87, 23.846], [8.628, 0.164, 18.402], [7.011, 5.302, 22.318], [3.512, 0.052, 22.324], [1.755, 8.152, 18.066], [1.624, 5.577, 18.097], [10.46, 2.861, 19.995], [3.459, 5.548, 20.162], [3.536, 0.261, 20.227], [1.764, 9.431, 22.027], [8.763, 7.969, 23.415], [3.438, 8.06, 20.135], [3.511, 6.677, 23.79], [0.012, 1.428, 23.79], [5.259, 4.184, 22.024], [7.078, 10.073, 16.761], [7.012, 9.118, 23.844], [3.635, 2.625, 19.416], [6.084, 2.331, 17.91], [0.04, 5.54, 20.118], [2.036, 9.892, 14.865], [0.519, 0.716, 15.159], [6.801, 5.16, 14.467], [7.029, 8.665, 12.936], [4.93, 6.507, 15.789], [1.571, 3.304, 13.348], [1.722, 2.305, 15.01], [3.495, 3.565, 17.199], [0.668, 6.499, 11.382], [9.04, 4.106, 14.585], [5.376, 10.259, 18.537], [6.906, 5.722, 20.151], [4.626, 7.747, 17.901], [9.288, 1.755, 15.442], [5.392, 5.186, 18.037], [4.454, 4.115, 15.0], [2.516, 7.268, 15.431], [8.086, 7.419, 9.435], [8.518, 8.957, 14.919]]}, "structure_after_r2SCAN": {"cell_angstrom": [10.5, 10.5, 29.0], "elements": "O O O O O O O O O Si O O Si Si O Si Si Si O O O O O O O Si O O O O O Si O O O O O O O O O O Si Si Si O Si O O O Si O O O Si Si O O Si Si Si O Si O Si Si O O Si O Si Si O Hf O O Hf Hf Hf O O Hf Hf O O O O Hf O O O O Hf Hf Hf Hf Hf O O O O Hf Hf O O O Hf O Hf O O O Hf Hf O O Hf O O Hf O Hf O O O Hf Hf O O O O O O Hf O O O O O O O O O O Sn O O Sr Sn O Sr Sr Sr O O O O O O O Sr Sr", "tags": "011011101101010001010010001001110010000111001101111111010001000001001111211122121221111211221111112221122222122211212222221212211111221222121111111111111111111111", "positions_angstrom": [[2.528, 2.356, 7.692], [2.673, 8.207, 10.644], [9.732, 0.411, 10.659], [9.384, 2.866, 5.419], [2.547, 0.17, 11.57], [2.946, 2.781, 12.009], [9.83, 10.415, 13.335], [5.701, 1.542, 8.077], [4.029, 1.715, 9.982], [2.409, 8.81, 9.162], [9.777, 0.232, 5.689], [0.674, 2.45, 17.655], [1.121, 2.605, 8.466], [9.671, 1.06, 12.198], [4.651, 5.591, 5.149], [5.046, 5.304, 8.303], [5.757, 1.38, 6.464], [10.184, 9.72, 9.638], [10.267, 6.33, 7.504], [6.031, 0.287, 12.233], [6.161, 8.542, 7.807], [0.676, 4.146, 8.309], [3.874, 9.269, 8.656], [8.3, 8.687, 6.137], [2.06, 7.514, 8.29], [2.782, 2.344, 6.073], [4.335, 8.891, 12.558], [6.246, 7.569, 5.364], [6.214, 5.723, 7.272], [9.993, 8.292, 10.338], [1.276, 9.927, 9.169], [1.34, 8.249, 14.474], [2.756, 3.814, 5.385], [6.211, 10.37, 5.99], [6.604, 2.069, 10.381], [10.495, 1.789, 7.624], [9.468, 9.701, 8.143], [2.093, 6.323, 5.98], [4.251, 1.66, 5.851], [-0.174, 7.62, 14.527], [1.419, 2.109, 9.963], [5.869, 8.819, 10.378], [6.706, 8.83, 6.31], [8.045, 3.649, 6.005], [2.838, 9.134, 12.003], [8.187, 1.8, 12.37], [3.29, 5.213, 5.968], [6.787, 8.049, 18.701], [0.165, 2.274, 12.537], [4.898, 6.699, 9.194], [5.4, 3.565, 14.167], [5.368, 4.013, 9.208], [5.768, 2.948, 12.654], [1.795, 8.272, 12.878], [1.117, 7.121, 7.019], [6.626, 1.772, 11.965], [1.428, 1.684, 5.424], [7.371, 4.934, 5.177], [9.78, 4.975, 8.271], [2.698, 1.68, 10.9], [6.162, 5.963, 5.666], [6.855, 2.518, 6.029], [9.676, 9.382, 6.572], [8.59, 4.231, 7.445], [10.389, 1.69, 5.993], [5.144, 8.33, 9.017], [3.717, 4.89, 7.498], [0.492, 8.458, 6.327], [5.853, 9.199, 12.028], [9.347, 5.4, 9.756], [5.376, 2.374, 9.407], [6.433, 9.583, 18.234], [2.845, 8.801, 23.561], [0.195, 6.486, 16.314], [9.81, 4.74, 16.03], [1.26, -0.166, 18.035], [1.096, 2.401, 23.131], [1.096, 7.65, 23.129], [6.374, 3.876, 18.402], [6.348, 6.36, 23.498], [8.03, 2.602, 17.758], [2.845, 4.986, 22.031], [4.596, 7.649, 23.13], [9.736, 9.812, 16.253], [7.99, 5.063, 18.046], [6.19, 2.448, 15.065], [9.816, 7.787, 19.67], [-0.651, -0.264, 22.03], [0.936, 4.973, 13.165], [9.131, 7.385, 17.217], [-0.656, 3.551, 23.555], [4.595, 9.116, 21.742], [1.139, 1.397, 19.36], [4.647, 1.233, 19.425], [4.358, 6.295, 19.319], [7.116, 1.289, 16.407], [8.165, 6.636, 19.297], [6.406, -0.063, 19.854], [-0.653, 6.362, 23.497], [2.847, 1.111, 23.504], [1.096, 3.865, 21.739], [8.18, 1.412, 19.556], [2.894, 9.02, 18.388], [8.098, 9.12, 21.738], [1.098, 1.138, 21.549], [8.099, 6.391, 21.543], [8.096, 2.399, 23.124], [-0.653, 8.803, 23.555], [-0.64, 3.921, 18.079], [6.343, 3.549, 23.55], [4.593, 1.137, 21.543], [6.347, 1.11, 23.494], [-0.492, 9.223, 18.161], [1.09, 6.513, 19.473], [4.596, 6.388, 21.546], [-0.633, 0.03, 19.827], [4.594, 2.4, 23.124], [8.095, 3.868, 21.736], [8.102, 1.14, 21.542], [-0.655, 4.985, 22.029], [1.098, 6.387, 21.546], [6.346, -0.267, 22.028], [6.375, 2.58, 19.919], [2.846, 3.552, 23.557], [7.967, -0.036, 18.1], [6.345, 4.985, 22.029], [2.846, -0.266, 22.035], [1.137, 7.852, 17.81], [1.016, 5.262, 17.807], [9.819, 2.583, 19.72], [2.788, 5.213, 19.866], [2.912, -0.055, 19.935], [1.099, 9.114, 21.737], [8.097, 7.652, 23.126], [2.791, 7.738, 19.86], [2.846, 6.36, 23.501], [-0.654, 1.11, 23.501], [4.594, 3.866, 21.735], [6.488, 9.815, 16.448], [6.346, 8.801, 23.554], [2.977, 2.312, 19.144], [5.468, 2.041, 17.62], [-0.618, 5.235, 19.804], [1.626, 9.754, 14.954], [0.12, 0.638, 15.126], [6.185, 4.959, 14.372], [6.992, 8.28, 12.636], [4.426, 6.299, 15.66], [1.773, 3.279, 13.482], [1.471, 2.124, 15.04], [2.85, 3.294, 16.998], [0.858, 6.354, 11.303], [8.608, 3.762, 14.252], [4.754, 9.98, 18.22], [6.259, 5.433, 19.858], [4.073, 7.47, 17.698], [8.815, 1.621, 15.324], [4.74, 4.881, 17.744], [3.792, 3.784, 14.502], [2.11, 7.089, 15.315], [7.902, 7.181, 10.523], [8.149, 8.625, 14.919]]}, "run_times": ["melt and quench of 2 cells with the learned potential PET-MAD, 64 runs (162 atoms): 2,131 to 4,715 s each on 4 vCPUs (AMD EPYC, Intel Xeon).", "r²SCAN relaxation, 127 runs (162 atoms): 116 to 2,075 s each on 16 vCPUs (AMD EPYC, Intel Xeon).", "HSE06 single point, 3 runs (162 atoms): 518 to 958 s each on 16 vCPUs (AMD EPYC)."]}